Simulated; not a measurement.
{"formula": "Sr2MnPaO6", "space_group": "I4/mmm", "property": "refractive index and optical absorption", "method": {"name": "r²SCAN+U by independent particles, moved to HSE06's gap, without excitons, local fields, phonons or spin–orbit coupling", "program": "dft", "known_error": "We have no test on magnets, and in our tests on 54 other crystals with direct gaps over 1.2 eV, it missed the refractive index measured below the gap by 3% on average."}, "notes": ["In a magnet one shift for all transitions is crude, and those within an ion's own shell, which colour many such crystals, are missing. If p, d or f levels of Pa form a band edge, spin–orbit coupling mixes them, which can brighten a weak or forbidden transition, though not one that parity forbids, and can shrink the spread between polarisations. r²SCAN+U misplaces the f levels of Pa, so the transitions from or to them are unreliable.", "The onsets share the error of HSE06's gap. In our tests on 44 magnetic insulators of 3d metals, HSE06 missed the measured gap, mostly an edge of absorption, by 0.7 eV on average, and was usually too wide.", "The remaining notes are on the crystal's structure and ground state.", "Few compounds of Pa have been made, so a missing competing phase is likelier than usual.", "In our tests on oxides, the gap in r²SCAN with a U missed measured ones by 0.5 eV on average, and was about as often too wide as too narrow.", "r²SCAN+U can choose the wrong magnetic order, or give one to a crystal that really has none.", "With a U, an order of the d orbitals can distort a crystal far more than it really does."], "caution": "Some of these results are doubtful; see the notes after them.", "structure": {"cell": {"a": 5.767, "c": 8.605}, "sites": [["Sr", "4d", 0, 0.5, 0.25], ["Mn", "2a", 0, 0, 0], ["Pa", "2b", 0, 0, 0.5], ["O", "4e", 0, 0, 0.2549], ["O", "8h", 0.2351, 0.2351, 0]], "relaxed_in": "r²SCAN+U (U = 1.7 eV on Mn)", "starting_structure": "a guess, made by putting other elements into a known structure and scaling its cell"}, "values": {"refractive_index_at_long_wavelengths": 2.02, "electronic_permittivity": 4.08, "refractive_index_at_589_nm": 2.07, "refractive_index_at_589_nm_by_polarisation": {"across c": 2.1, "along c": 2.0}, "birefringence_at_long_wavelengths": 0.079, "birefringence_at_589_nm": 0.098, "abbe_number": 27, "onset_of_direct_absorption_at_1_per_μm_eV": 3.16, "onset_above_band_gap_eV": 0.23, "onset_of_direct_absorption_at_10_per_μm_eV": 4.81, "direct_absorption_at_589_nm_per_μm": 0, "efficiency_of_an_ideal_solar_cell_0.5_μm_thick_by_direct_absorption_percent": 2.3}, "ground_state": {"method": "r²SCAN+U", "program": "dft", "energy_above_hull_meV_per_atom": 81, "magnetic_order": "antiferromagnetic"}, "notes_on_the_results": {"notes": ["Every transition is moved up by 1.54 eV, which makes the least direct gap 3.15 eV, as in HSE06. The band gap in HSE06 is 2.93 eV, and without phonons nothing is absorbed between the two.", "The transition across r²SCAN+U's least direct gap is forbidden or nearly so: its Kane energy 2|p|²/m is under 0.01 eV. The first transition at that point whose mean Kane energy is 1 eV or more lies 1.83 eV higher.", "Some polarisation reaches 1 per μm at 3.15 eV, but from 3.87 to 4.42 eV none does, and only at 4.54 eV do they all. By axis, it is first reached at 3.15 eV across c and 4.54 eV along c. In between, the strongest absorption falls back to 0.00 per μm, at 4.12 eV.", "Up to 10 eV, the mean ε₂, smoothed by 0.1 eV, has peaks of 2.5 at 5.0 eV and 4.3 at 6.9 eV.", "Sunlight (AM1.5G) offers 2.3 mA/cm² above the band gap of 2.93 eV, of which a film 500 nm thick on a mirror, with no reflection at its front, absorbs 1.0 by direct transitions. With only the radiative loss of a perfect absorber with that gap, a film's efficiency would be 2.3%.", "The order of its spins splits polarisations that the given structure makes alike, so the spread of the onsets is unsure, and the birefringence may owe something to that order.", "A weaker band lies below the main absorption, and the onset at 1 per μm may be either's.", "The remaining notes are on the crystal's structure and ground state.", "The crystal's relaxation began in space group Fm-3m with 10 atoms in the primitive cell, and didn't keep that symmetry."]}, "run_times": {"this_property": ["HSE06 single point with band energies (20 atoms, 32 k-points, bands at 1 k-point, spin-polarised): 3.6 min on 16 vCPUs (Intel Xeon).", "r²SCAN+U single point with independent-particle optics, 2 runs (20 atoms, 216 k-points, spin-polarised): 94 s (1 k-point for the optics, 83 empty bands) and 16 min (115 empty bands, k·p interpolation between the k-points) on 16 vCPUs (Intel Xeon).", "Together these used 5.7 vCPU-hours."]}}